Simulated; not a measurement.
{"material": "amorphous Si₇₉Zr₂₁ oxynitride with 50% N", "family": "silicate glasses and oxynitrides", "design": {"base": "Si", "second": "Zr", "second_percent": 21, "third": null, "third_percent": 0, "fourth": null, "fourth_percent": 0, "nitrogen": 50}, "nominal_atomic_percent": {"N": 30.77, "O": 30.77, "Si": 30.38, "Zr": 8.08}, "method": "One cell of this glass, which learned potentials quenched from the melt and DFT then relaxed. One cell's values scatter about the glass's. Springs kept the hot anions from pairing. So fast a quench leaves more disorder than a real glass has, and the composition may really crystallise or unmix. VASP then calculated the cells in r²SCAN+rVV10 at one k-point, without spin. A cell counts as relaxed if no force is over 0.15 eV/Å. A learned potential proposes how the ions follow a strain or a field, and directions in which it slides are pinned. That can leave one cell's modulus a fifth too high. The moduli are Voigt's averages, an upper bound. Neighbours are counted within 1.32 times the cation's usual distance to its three nearest anions, and their means are over the cations. The mean bond length averages each kind of bond's median. The formation energy is from the elements' crystals and molecules, whose runs had their own cutoff and k-meshes, with no correction. The electrons' responses are plain r²SCAN's. The spectrum is of independent electrons on a finer mesh, with the empty bands raised by HSE06's shift. Tauc's line is fitted where α is 30,000 to 200,000 per cm, and no gap is given where it ends well below the cells' lowest transitions. The index is at 633 nm, from ε∞ in a finite field, with that spectrum's dispersion.", "check_against_measurements": {"summary": "Against measurements on dense films and bulk glasses of oxides and oxynitrides, this method's mean error, and its root-mean-square error in a change, were: density 1% low and 5% (45 cases); Young's modulus 18% low and 21% (29 cases); index 1% high and 3% (34 cases); dielectric constant κ 3% low and 37% (76 cases); Tauc gap 13% low and 23% (31 cases, and 1 with no value). Over amorphous materials of all sorts, they were 1% high and 2% for 50 bond lengths, and 1% high and 13% for 53 coordination numbers. No formation energy or thermal conductivity was compared.", "properties": {"density": {"bar": "met", "least_change_taken_as_resolved": "12%"}, "Young's modulus": {"bar": "missed, with an error in a change of 21% (23% among films), against a bar of 11% and 64% for predicting no change", "least_change_taken_as_resolved": "26%"}, "refractive index": {"bar": "missed, with an error in a change of 4.1% among films, against a bar of 3.5% and 19% for predicting no change", "least_change_taken_as_resolved": "7%"}, "dielectric constant κ": {"bar": "missed, with an error in a change of 37% (45% among films), against a bar of 15% and 90% for predicting no change", "least_change_taken_as_resolved": "57%"}, "Tauc gap": {"bar": "missed, with an error in a change of 23%, against a bar of 9% and 39% for predicting no change", "least_change_taken_as_resolved": "26%"}, "mean bond length": {"bar": "missed, with an error in a change of 2.7% among films, against a bar of 2% and 22% for predicting no change", "least_change_taken_as_resolved": "4%"}, "mean coordination number": {"bar": "missed, with an error in a change of 13% (15% among films), against a bar of 10% and 69% for predicting no change", "least_change_taken_as_resolved": "17%"}}}, "atoms_in_the_cell": {"N": 30, "O": 31, "Si": 30, "Zr": 8}, "density_g_per_cm3": 3.267, "youngs_modulus_gpa": 120.244, "mean_coordination": 4.316, "mean_bond_length_angstrom": 1.803, "formation_energy_ev_per_atom": -2.036, "static_dielectric_constant": 9.033, "refractive_index": 1.917, "tauc_gap_ev": 3.735, "bulk_modulus_gpa": 90.308, "shear_modulus_gpa": 47.041, "electronic_dielectric_constant": 3.554, "hse06_gap_between_levels_at_gamma_ev": 3.789, "failures": [], "structure_from_the_learned_potential": {"cubic_cell_side_angstrom": 10.83, "positions_angstrom": {"N": [[0.431, 4.929, 2.88], [3.327, 4.494, 4.036], [3.511, 8.066, 1.242], [2.796, 8.253, 6.186], [6.077, 8.928, 5.5], [10.569, 8.954, 4.454], [6.772, 8.465, 2.524], [2.772, 3.543, 7.11], [3.747, 0.56, 6.042], [9.442, 1.751, 10.71], [1.202, 5.808, 8.316], [4.217, 5.316, 1.353], [7.362, 3.125, 0.93], [9.294, 4.648, 4.64], [5.142, 2.92, 2.646], [4.086, 6.735, 9.676], [0.741, 1.828, 8.905], [8.247, 8.833, 7.468], [9.373, 6.118, 7.068], [9.412, 7.395, 9.233], [7.879, 0.084, 5.344], [4.785, 1.717, 8.314], [9.146, 9.981, 2.609], [9.705, 4.611, 0.462], [8.991, 6.896, 2.594], [6.765, 6.271, 8.176], [4.639, 7.488, 3.914], [0.307, 8.279, 7.592], [5.261, 4.319, 8.439], [1.498, 5.655, 5.634]], "O": [[3.073, 3.109, 9.791], [7.221, 4.746, 2.982], [2.516, 9.15, 9.419], [7.829, 3.959, 6.918], [2.272, 0.685, 10.775], [8.064, 8.649, 0.51], [10.715, 3.745, 6.938], [9.496, 1.446, 7.741], [7.101, 1.232, 9.645], [7.264, 0.38, 1.216], [4.246, 6.455, 7.188], [4.44, 0.415, 1.467], [7.261, 6.689, 4.628], [2.973, 9.487, 3.481], [0.941, 1.265, 6.176], [7.483, 2.15, 3.552], [1.861, 6.193, 0.276], [0.272, 8.109, 1.783], [6.195, 10.761, 7.458], [9.953, 10.27, 9.325], [1.032, 2.934, 0.5], [5.16, 10.179, 9.864], [7.855, 4.172, 9.461], [3.066, 1.552, 3.491], [1.06, 3.365, 4.518], [7.335, 6.025, 0.579], [9.986, 2.681, 2.335], [5.52, 0.457, 3.812], [2.191, 6.974, 3.658], [6.034, 2.025, 5.814], [9.892, 2.058, 4.617]], "Si": [[1.488, 4.695, 7.077], [3.473, 6.513, 0.445], [5.069, 6.045, 8.542], [8.283, 5.741, 3.749], [4.485, 1.298, 2.766], [10.009, 8.492, 2.891], [0.137, 2.059, 7.317], [3.938, 3.216, 8.43], [1.851, 2.105, 10.199], [8.181, 7.131, 7.963], [7.732, 9.745, 1.723], [10.058, 1.067, 9.285], [10.362, 3.448, 3.751], [6.954, 4.519, 8.19], [9.228, 4.591, 6.34], [7.223, 9.748, 6.429], [7.694, 7.352, 1.46], [5.783, 0.544, 9.064], [1.638, 4.936, 4.028], [7.775, 1.603, 0.253], [6.816, 3.237, 2.526], [6.286, 7.941, 4.106], [10.607, 6.682, 8.173], [4.14, 4.295, 2.56], [8.048, 4.574, 0.192], [6.773, 1.177, 4.618], [9.754, 8.945, 8.453], [5.091, 1.128, 6.781], [10.276, 3.03, 0.775], [3.291, 7.992, 2.887]], "Zr": [[3.506, 9.948, 0.186], [9.7, 0.124, 4.365], [0.899, 7.799, 5.6], [3.668, 6.295, 5.275], [2.613, 7.632, 8.322], [0.175, 6.118, 1.271], [2.572, 2.157, 5.31], [4.021, 9.567, 5.163]]}}, "structure_relaxed_by_dft": {"cubic_cell_side_angstrom": 10.815, "positions_angstrom": {"N": [[0.429, 4.928, 2.856], [3.335, 4.459, 4.046], [3.501, 8.04, 1.228], [2.788, 8.226, 6.163], [6.054, 8.915, 5.506], [10.564, 8.941, 4.457], [6.76, 8.454, 2.529], [2.785, 3.545, 7.101], [3.721, 0.565, 6.032], [9.436, 1.759, 10.7], [1.212, 5.804, 8.298], [4.168, 5.281, 1.34], [7.341, 3.124, 0.919], [9.289, 4.663, 4.629], [5.133, 2.902, 2.63], [4.081, 6.728, 9.659], [0.746, 1.835, 8.886], [8.241, 8.823, 7.462], [9.363, 6.097, 7.071], [9.4, 7.39, 9.218], [7.874, 0.084, 5.345], [4.767, 1.701, 8.314], [9.121, 9.969, 2.633], [9.682, 4.614, 0.465], [8.974, 6.882, 2.587], [6.762, 6.255, 8.165], [4.621, 7.473, 3.911], [0.322, 8.277, 7.616], [5.259, 4.309, 8.418], [1.511, 5.645, 5.62]], "O": [[3.07, 3.12, 9.78], [7.194, 4.738, 2.988], [2.53, 9.176, 9.382], [7.818, 3.939, 6.891], [2.268, 0.698, 10.78], [8.057, 8.643, 0.518], [10.703, 3.741, 6.919], [9.486, 1.44, 7.723], [7.104, 1.219, 9.622], [7.256, 0.389, 1.218], [4.266, 6.467, 7.181], [4.461, 0.396, 1.46], [7.251, 6.683, 4.63], [2.942, 9.441, 3.463], [0.952, 1.265, 6.146], [7.474, 2.142, 3.541], [1.844, 6.192, 0.238], [0.276, 8.103, 1.79], [6.178, 10.739, 7.448], [9.93, 10.265, 9.335], [1.033, 2.947, 0.504], [5.164, 10.14, 9.852], [7.857, 4.165, 9.437], [3.056, 1.529, 3.467], [1.063, 3.385, 4.499], [7.303, 6.017, 0.578], [9.969, 2.669, 2.343], [5.52, 0.444, 3.809], [2.186, 6.9, 3.638], [6.013, 2.026, 5.807], [9.862, 2.086, 4.646]], "Si": [[1.499, 4.69, 7.068], [3.455, 6.495, 0.432], [5.077, 6.036, 8.537], [8.265, 5.736, 3.743], [4.49, 1.283, 2.758], [9.993, 8.489, 2.896], [0.143, 2.051, 7.294], [3.936, 3.208, 8.418], [1.851, 2.115, 10.185], [8.175, 7.118, 7.952], [7.713, 9.739, 1.736], [10.049, 1.074, 9.274], [10.345, 3.455, 3.752], [6.949, 4.503, 8.167], [9.216, 4.581, 6.325], [7.211, 9.733, 6.423], [7.674, 7.343, 1.46], [5.776, 0.533, 9.054], [1.653, 4.973, 3.991], [7.767, 1.603, 0.248], [6.804, 3.229, 2.518], [6.266, 7.931, 4.114], [10.597, 6.666, 8.174], [4.123, 4.27, 2.557], [8.026, 4.57, 0.186], [6.773, 1.175, 4.621], [9.743, 8.939, 8.458], [5.068, 1.122, 6.775], [10.264, 3.036, 0.785], [3.281, 7.946, 2.872]], "Zr": [[3.498, 9.937, 0.189], [9.699, 0.141, 4.374], [0.874, 7.772, 5.624], [3.666, 6.283, 5.296], [2.619, 7.637, 8.313], [0.164, 6.119, 1.253], [2.574, 2.188, 5.277], [4.006, 9.571, 5.133]]}}, "run_times": ["melt and quench on the learned potential PET-MAD-S 1.6 (with VASP's single points, to correct its pressure), 6 runs (96 to 104 atoms): 5,525 to 9,764 s each on 4 vCPUs (AMD EPYC).", "r²SCAN+rVV10 relaxation in VASP, 6 runs (96 to 104 atoms): 140 to 504 s each on 16 vCPUs (AMD EPYC, Intel Xeon).", "r²SCAN response to a field in VASP, 4 runs (96 to 104 atoms): 961 to 4,154 s each on 16 vCPUs (AMD EPYC, Intel Xeon).", "r²SCAN+rVV10 force constants in VASP, 4 runs (96 to 104 atoms): 260 to 609 s each on 16 vCPUs (AMD EPYC).", "r²SCAN+rVV10 elastic constants in VASP, 6 runs (96 to 104 atoms): 498 to 1,000 s each on 16 vCPUs (AMD EPYC).", "HSE06 levels in VASP, 4 runs (96 to 104 atoms): 116 to 189 s each on 16 vCPUs (AMD EPYC, Intel Xeon).", "r²SCAN optical spectrum in VASP, 4 runs (96 to 104 atoms): 259 to 756 s each on 16 vCPUs (AMD EPYC, Intel Xeon)."]}